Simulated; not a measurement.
{"material": "amorphous Mg₅₀Al₄₀Si₁₀ oxide", "nominal_atomic_percent": {"Al": 17.39, "Mg": 21.74, "O": 56.52, "Si": 4.35}, "how_its_cells_were_made": "The learned potential PET-MAD-S 1.6 cooled 6 melts of about 100 atoms (starting temperature 2800 to 3500 K) at 63 to 78 K/ps, with its pressure corrected to DFT's, to 45% of their starting temperature, and then to 300 K in a few ps. VASP, in r²SCAN+rVV10 without spin, then relaxed each glass's atoms and volume at 0 K. Springs kept the hot anions from pairing. So fast a quench leaves more disorder than a real glass has, and the composition may really crystallise or unmix.", "cell": "Number 3 of 6. One cell's values scatter about the glass's.", "atoms_in_the_cell": {"Al": 18, "Mg": 22, "O": 57, "Si": 4}, "structure": {"method": "A learned potential's quench, last relaxed in r²SCAN+rVV10 by our DFT code.", "cubic_cell_side_angstrom": 10.424, "positions_angstrom": {"Al": [[0.74, 8.75, 4.91], [6.07, 10.37, 5.56], [2.53, 6.1, 7.48], [6.24, 7.83, 9.75], [5.62, 2.42, 0.13], [9.51, 9.53, 7.92], [8.97, 6.83, 8.79], [2.94, 4.97, 3.28], [9.12, 2.06, 2.16], [1.76, 3.01, 1.41], [9.11, 6.39, 5.52], [7.28, 0.1, 0.85], [7.75, 3.15, 8.69], [4.53, 8.09, 7.19], [2.11, 9.25, 7.49], [7.23, 0.31, 8.36], [10.09, 4.66, 10.41], [8.42, 3.28, 5.67]], "Mg": [[4.62, 0.25, 2.73], [3.85, 7.82, 4.45], [4.39, 0.05, 9.53], [0.1, 1.18, 9.7], [6.72, 2.07, 3.49], [0.13, 4.2, 7.76], [5.33, 5.28, 8.98], [2.77, 2.96, 8.81], [8.45, 7.12, 1.42], [7.65, 4.57, 1.07], [0.06, 1.45, 6.99], [5.51, 2.79, 6.62], [7.21, 5.11, 4.0], [7.11, 7.79, 6.54], [3.86, 8.01, 1.63], [6.82, 8.27, 3.44], [10.04, 4.57, 3.07], [1.8, 0.75, 4.48], [2.65, 5.47, 0.19], [5.26, 5.64, 1.65], [9.67, 9.66, 2.06], [1.08, 8.31, 9.92]], "O": [[6.76, 3.42, 5.07], [9.9, 9.81, 6.15], [5.35, 1.0, 4.38], [6.29, 3.89, 8.07], [0.9, 10.13, 8.37], [9.0, 0.78, 8.38], [5.81, 4.15, 0.44], [6.99, 6.06, 2.32], [1.29, 4.1, 0.14], [3.16, 4.03, 1.8], [1.98, 8.17, 3.52], [4.04, 6.29, 3.05], [1.86, 7.59, 8.18], [9.7, 8.34, 9.24], [6.24, 0.92, 7.02], [7.63, 9.71, 4.91], [3.33, 5.17, 8.82], [6.03, 1.26, 1.55], [7.74, 9.02, 1.74], [6.32, 9.68, 9.88], [0.29, 2.81, 2.41], [4.94, 7.03, 0.28], [3.78, 9.44, 8.03], [0.91, 9.69, 0.98], [10.26, 5.67, 9.03], [9.14, 4.72, 4.83], [2.12, 9.55, 5.74], [7.73, 9.14, 7.75], [3.51, 9.82, 0.74], [2.64, 0.73, 2.74], [4.95, 8.8, 3.06], [4.17, 1.95, 9.76], [8.84, 3.44, 7.33], [8.73, 3.61, 10.07], [8.99, 0.86, 0.83], [5.71, 7.22, 8.15], [8.0, 3.36, 2.58], [5.4, 8.74, 5.83], [0.14, 7.21, 5.28], [1.98, 7.15, 1.03], [8.43, 0.9, 3.3], [6.93, 1.72, 9.53], [1.29, 5.64, 3.08], [0.87, 2.54, 8.41], [7.55, 6.91, 4.79], [8.53, 6.53, 7.15], [7.65, 6.76, 9.99], [0.02, 10.12, 3.9], [3.58, 6.91, 6.3], [1.77, 1.54, 0.45], [1.38, 2.24, 5.62], [10.08, 7.73, 2.36], [9.46, 5.4, 1.39], [3.14, 3.93, 4.6], [9.1, 1.67, 5.51], [1.66, 4.74, 6.66], [3.58, 2.91, 6.96]], "Si": [[9.03, 0.19, 4.78], [2.44, 3.42, 5.95], [2.19, 0.19, 1.26], [1.16, 7.18, 2.5]]}}, "density": {"method": "The volume that VASP's r²SCAN+rVV10 gave after the learned potential's quench.", "known_error": "It was 4% from the measured density (root mean square) in 45 oxide glasses and dense films.", "g_per_cm3": 3.0}, "thermal_conductivity": {"method": "Calculated by the harmonic theory of Allen and Feldman, in r²SCAN+rVV10 without spin, by our plane-wave PAW DFT code. That relaxed the cell's atoms again at its volume, to 0.003 eV/Å, and found its force constants by perturbation theory, at 500 eV and Γ. They were interpolated to 4×4×4 wavevectors, with the long-ranged forces of the Born charges. A mode's diffusivity sums its couplings to the others by the heat flux, and we gave that sum's delta function a Gaussian's standard deviation of 1.4 meV, which is four spacings of the lower half of the modes. The modes have Bose–Einstein statistics, and the structure is frozen at every temperature. Anharmonicity, the long free paths of sound waves, any electrons' heat and a film's interfaces are left out.", "known_error": "It usually reads low, and it failed its check on films. For about 55 bulk oxide glasses at room temperature, it gave a median 0.8 of the measured value, and 0.65 to 1.1 for eight in ten. About a quarter of those were measured as diffusivities, which we multiplied by our own heat capacities. For 19 oxide and nitride films the median was 0.8 too, but that range was 0.5 to 1.6, and it predicted the changes between one laboratory's films no better than assuming none. In–Zn and In–Ga–Zn oxides read 0.45 to 0.75, and no oxide of Hf or Zr could be checked. Other temperatures are nearly unchecked, and the cold values can be much lower still, as Si₃N₄'s was at 100 K.", "at_300_k_w_per_m_k": 1.4, "along_x_y_and_z_at_300_k_w_per_m_k": [1.34, 1.44, 1.42], "by_temperature_w_per_m_k": {"100 K": 0.595, "150 K": 0.905, "200 K": 1.13, "250 K": 1.29, "300 K": 1.4, "400 K": 1.54, "500 K": 1.62, "600 K": 1.67}}, "dielectric_response": {"method": "Perturbation theory in r²SCAN+rVV10 by our DFT code, on a shifted 2×2×2 mesh, with the ions' part from the harmonic modes at Γ. One soft mode can dominate that part in a cell.", "known_error": "These weren't themselves checked against measurements. In 356 oxide cells both constants were a median 2% above those of a method in VASP, whose static constant erred by about 25% against measured oxides. That one was 1.6 to 1.8 times too high for five of nine films with much La or Zr, and only 0.4 to 0.6 of the four highest measured constants, those of Nb₂O₅, SrTa₂O₆, LaLuO₃ and a bismuth borate.", "electronic_dielectric_constant": 2.77, "static_dielectric_constant": 9.31, "mean_born_charges_e": {"Al": 2.6, "Mg": 2.0, "O": -1.81, "Si": 3.11}}, "run_times": ["r²SCAN+rVV10 relaxation, perturbation theory with a field and Allen–Feldman sums in our DFT code (101 atoms): 459 s on 16 vCPUs (AMD EPYC)."]}